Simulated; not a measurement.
{"formula": "TiVMoRh", "space_group": "F-43m", "property": "plasma frequency and Fermi velocity", "method": {"name": "r²SCAN", "program": "The DFT code and BoltzTraP2 26.3.1", "known_error": "In our tests on 28 metals, its plasma frequencies missed the measured ones by 13% in the median and were mostly too high, most of all in the magnets Fe and FeSn, at 1.7 and 2.6 times the measured."}, "notes": ["BoltzTraP2 interpolated the bands from 286 irreducible k-points. The sums over the Fermi surface are at 300 K, without spin–orbit coupling. The plasma frequency is Drude's, unscreened. All electrons are taken to have one mean free path λ, which isn't calculated. Correlations that make electrons heavier are left out."], "structure": {"cell": {"a": 6.126}, "sites": [["Ti", "4a", 0, 0, 0], ["V", "4b", 0.5, 0.5, 0.5], ["Mo", "4c", 0.25, 0.25, 0.25], ["Rh", "4d", 0.75, 0.75, 0.75]], "relaxed_in": "r²SCAN", "starting_structure": "a calculated one from the Alexandria database"}, "values": {"plasma_frequency_eV": 3.29, "rms_fermi_velocity_1e5_m_per_s": 3.97, "resistivity_times_mean_free_path_1e-16_ohm_m2": 20.4}, "ground_state": {"method": "r²SCAN", "program": "dft", "energy_above_hull_meV_per_atom": 52, "magnetic_order": "none"}, "notes_on_the_results": {"notes": ["On their own k-mesh, these sums have 0.38 states per eV and atom at the Fermi level."]}, "run_times": {"this_property": ["r²SCAN single point with band energies, 5 runs (4 atoms, 9×9×9 k-mesh): from 5 s (bands at 56 k-points) to 18 s (bands at 320 k-points) on 4 vCPUs (AMD EPYC), summing to 55 s.", "BoltzTraP2, band interpolation and Boltzmann transport, 3 runs (4 atoms, 4 bands): from 4 s (56 irreducible k-points) to 6 s (286 irreducible k-points) on 4 vCPUs (Intel Xeon), summing to 15 s.", "Together these used 4.7 vCPU-minutes."]}}